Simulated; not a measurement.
{"formula": "IrNb9S20", "space_group": "P-1", "property": "Mössbauer parameters", "of": {"nucleus": "193Ir"}, "method": {"name": "r²SCAN+rVV10", "program": "dft", "known_error": "These runs use's own PAW data, which differ from the ground state's."}, "notes": ["Spin–orbit coupling is left out, which can move the gradients at and beside Ir. In our tests it moved some heavy elements' by next to nothing, and Bi's in Bi₂Se₃ by over half."], "caution": "The crystal's structure or ground state is in some doubt; see the notes after the results.", "structure": {"cell": {"a": 6.789, "b": 9.057, "c": 10.656, "alpha": 76.78, "beta": 81.26, "gamma": 67.94}, "sites": [["Ir", "1a", 0, 0, 0], ["Nb", "1d", 0.5, 0, 0], ["Nb", "2i", 0.1024, 0.1802, 0.1782], ["Nb", "2i", 0.1919, 0.4101, 0.4133], ["Nb", "2i", 0.292, 0.6018, 0.6054], ["Nb", "2i", 0.428, 0.7893, 0.7776], ["S", "2i", 0.0455, 0.526, 0.7684], ["S", "2i", 0.0466, 0.6941, 0.4275], ["S", "2i", 0.1477, 0.8869, 0.6312], ["S", "2i", 0.162, 0.7233, 0.9699], ["S", "2i", 0.2492, 0.9013, 0.1665], ["S", "2i", 0.2495, 0.0735, 0.8339], ["S", "2i", 0.3359, 0.1147, 0.3706], ["S", "2i", 0.3467, 0.2861, 0.0337], ["S", "2i", 0.4421, 0.4926, 0.2321], ["S", "2i", 0.4531, 0.3142, 0.5724]], "relaxed_in": "r²SCAN+rVV10", "starting_structure": "a calculated one from the Materials Project"}, "values": {"sites": {"Ir": {"isomer_shift_mm_per_s": -1.07, "quadrupole_splitting_mm_per_s": 2.74, "Vzz_1e21_V_per_m2": 16.7, "asymmetry": 0.63, "Vzz_axis": "at 77° to its shortest bond (to S)"}}}, "ground_state": {"method": "r²SCAN+rVV10", "program": "dft", "energy_above_hull_meV_per_atom": 52, "magnetic_order": "none", "kind_of_order_is_decided_in_this_method": false}, "notes_on_the_results": {"notes": ["The parameters are for atoms at rest. Velocities are for the γ ray of 73 keV. The splitting has the sign of eQVzz, for the ground level's tabulated quadrupole moment Q of +751 mb (Stone, IAEA, INDC(NDS)-0833, 2021).", "By Löwdin's projections in the DFT code, Ir's d orbitals hold 7.77 electrons, and dxy + dx²−y² − (dxz + dyz)/2 − dz² is +0.10, with z along the axis of Vzz. These counts move charge from anions to cations, so they compare only between sites with like neighbours, and to about 0.03 electron. A positive imbalance makes Vzz more positive, but uneven p orbitals, which aren't counted, often outweigh it.", "The isomer shift is against Ir metal, from the density at the nucleus by a straight line that is fitted to the measured shifts of 7 sites. So few sites make the known error itself unsure, and five of them are complex ions, which we calculated in salts of our own choice.", "The remaining notes are on the crystal's structure and ground state.", "The magnetic order is undecided, since the lowest states are too close to rank with confidence."]}, "run_times": {"this_property": ["r²SCAN+rVV10 single point with electric field gradients (30 atoms, 192 k-points): 66 s on 16 vCPUs (Intel Xeon).", "r²SCAN+rVV10 single point with electric field gradients on a coarser k-mesh as a check (30 atoms, 96 k-points): 3.5 min on 4 vCPUs (Intel Xeon).", "r²SCAN+rVV10 single point (30 atoms, 420 k-points): 3.1 min on 16 vCPUs (AMD EPYC).", "Together these used 81 vCPU-minutes."]}}